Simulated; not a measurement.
{"formula": "WS2", "space_group": "P6_3/mmc", "property": "a dopant's or impurity's charge states, levels and formation energy", "of": {"defect": "Rh on W's site"}, "series": ["Guests on W's site in WS2 (P6_3/mmc)", "Rh on W's site in different crystals"], "results": {"r²SCAN+rVV10": {"method": {"name": "r²SCAN+rVV10 supercell at one k-point, searched from several starting structures in PBEsol, corrected for its size, and set against HSE06's band edges, with the energies of the states that are stable or nearly so from a larger supercell of 114 atoms at four k-points", "program": "VASP 6.6.1 for the supercells and the alignment of the band edges, and our DFT code for the host's permittivities, gap in HSE06 and competing phases, with our own scripts for the search, the relaxations and the size correction", "known_error": "As it's run here, against 33 measured levels of 4d and 5d metals on a site (21 in Si or Ge), this method was 0.18 eV off on average, or 14% of the gap (35% at worst), and mostly too high, where guessing mid-gap is 26% off. Any that it didn't find in the gap (5) count as at its edge. That passed our mark. The tests of the method as it's run here weren't blind: the calculation, and our rules for which values count, were refined after results on those cases had been seen, though nothing was fitted to them. Formation energies were checked only for 8 interstitial 3d metals in Si, and were 0.43 eV (16%) from measured ones on average, and mostly too low.", "formation_energies": "They are VASP's, all shifted by under 0.01 eV, which is our DFT code's difference from it on single points at a charge of −1, each with its own elements. That is because VASP's PAW files here are lighter."}, "values": {"host_band_gap_in_HSE06_eV": 1.58, "stable_charges": [1, 0, -1, -2], "transition_levels": [{"charges": "+1/0", "above_valence_band_eV": 0.26, "below_conduction_band_eV": 1.32}, {"charges": "0/-1", "above_valence_band_eV": 0.76, "below_conduction_band_eV": 0.82}, {"charges": "-1/-2", "above_valence_band_eV": 1.37, "below_conduction_band_eV": 0.21}], "formation_energy_with_fermi_level_at_valence_band_top_eV": {"+2": 2.78, "+1": 2.54, "0": 2.81, "-1": 3.56, "-2": 4.93, "-3": 6.75}, "formation_energy_with_fermi_level_in_mid_gap_eV": 2.77, "growth_for_these_energies": {"favours_the_defect": "most", "chemical_potentials_from_elements_at_0_K_eV": {"Rh": -1.17, "W": -2.15}, "in_equilibrium_with": ["solid RhS₂ (structure by analogy)"]}, "unpaired_electrons": {"+1": null, "0": 1, "-1": 0, "-2": 1}, "capture_of_a_carrier": {"check_of_the_relaxation_energy": {"method": "r²SCAN+rVV10 in VASP, on its own structures, corrected for each cell's size", "in_the_first_supercell_at_one_k_point_eV": 0.11, "in_114_atoms_with_four_k_points_eV": 0.09}, "charge_before": 0, "captures": "electron", "zero_phonon_line_eV": 0.82, "relaxation_energy_eV": 0.11, "mean_phonon_energy_meV": 22, "huang_rhys_factor": 5.3, "classical_barrier_to_nonradiative_capture_eV": 1.1, "emission_peak_if_radiative_eV": 0.71, "emission_width_at_300_K_eV": 0.19}}, "bader_charges": {"method": "Bader's partition of r²SCAN+rVV10's density in our DFT code, on VASP's structures and spins, in units of e. They are usually much smaller than formal charges.", "by_the_cell's_charge": {"+1": {"guest": 0.37, "atom_that_it_replaces": 1.46, "nearest_neighbours": [{"element": "S", "count": 5, "mean_charge": -0.55, "in_the_perfect_crystal": -0.73}]}, "0": {"guest": 0.36, "atom_that_it_replaces": 1.46, "nearest_neighbours": [{"element": "S", "count": 5, "mean_charge": -0.59, "in_the_perfect_crystal": -0.73}]}, "−1": {"guest": 0.33, "atom_that_it_replaces": 1.46, "nearest_neighbours": [{"element": "W", "count": 1, "mean_charge": 1.49, "in_the_perfect_crystal": 1.46}, {"element": "S", "count": 5, "mean_charge": -0.63, "in_the_perfect_crystal": -0.73}]}, "−2": {"guest": 0.33, "atom_that_it_replaces": 1.46, "nearest_neighbours": [{"element": "W", "count": 2, "mean_charge": 1.49, "in_the_perfect_crystal": 1.46}, {"element": "S", "count": 5, "mean_charge": -0.67, "in_the_perfect_crystal": -0.73}]}}}, "second_code": {"method": "Our DFT code repeated the stable states in r²SCAN+rVV10 as single points on VASP's structures and spins, with its own PAW files and its own energies of the elements. It then searched each for a lower electronic state, with the spin free and the atoms held. The structures, the band edges, any change in a larger supercell and any hydrogen-like estimate are taken from the first calculation, so those aren't checked.", "levels_above_valence_band": {"(+1/0)": {"VASP_eV": 0.26, "dft_eV": 0.25, "difference_as_percent_of_the_gap": -0.8}, "(0/−1)": {"VASP_eV": 0.76, "dft_eV": 0.74, "difference_as_percent_of_the_gap": -0.9}, "(−1/−2)": {"VASP_eV": 1.37, "dft_eV": 1.35, "difference_as_percent_of_the_gap": -1.3}}, "formation_energy_from_the_elements_in_mid_gap": {"VASP_eV": 3.75, "dft_eV": 3.75, "difference_as_percent": -0.1}, "search_by_charge": {"+1": "It found no state more than 0.05 eV lower.", "0": "It found no state more than 0.05 eV lower.", "−1": "It found no state more than 0.05 eV lower.", "−2": "It found no state more than 0.05 eV lower."}}, "g0w0": {"method": "Our DFT code ran G₀W₀ from r²SCAN, without spin–orbit coupling, on the host's own cell, with a k-mesh of 5×5×2, and on the defect's closed shells, with the supercell's 54 sites and one k-point. A closed shell's quasiparticle gives the level with the atoms held, and our own code corrects that for the cell's size, taking its charge as a point. It also adds the change that treating the layers as dielectric slabs makes to r²SCAN+rVV10's level in that cell. VASP's energy of the relaxation that follows is added where an electron leaves, and subtracted where one arrives. A level that takes several electrons at once is the mean of its steps. These levels weren't converged in the cell's size or checked against measurements, and a d or f level can depend strongly on the functional from which G₀W₀ starts.", "host's_gap_eV": 1.58, "levels": {"(+1/0)": {"r²SCAN+rVV10's_level_as_percent_of_HSE06's_gap": 17, "G₀W₀'s_level_above_its_valence_band_eV": 0.19, "as_percent_of_its_gap": 12, "steps": [{"from_charge": 1, "to_charge": 0, "G₀W₀'s_level_with_the_atoms_held_eV": 0.35, "r²SCAN+rVV10's_relaxation_energy_eV": 0.14, "change_in_a_larger_supercell_eV": -0.02}]}, "(0/−1)": {"r²SCAN+rVV10's_level_as_percent_of_HSE06's_gap": 48, "G₀W₀'s_level_above_its_valence_band_eV": 0.77, "as_percent_of_its_gap": 49, "steps": [{"from_charge": -1, "to_charge": 0, "G₀W₀'s_level_with_the_atoms_held_eV": 0.64, "r²SCAN+rVV10's_relaxation_energy_eV": 0.11, "change_in_a_larger_supercell_eV": 0.02}]}, "(−1/−2)": {"r²SCAN+rVV10's_level_as_percent_of_HSE06's_gap": 87, "G₀W₀'s_level_above_its_valence_band_eV": 1.44, "as_percent_of_its_gap": 91, "steps": [{"from_charge": -1, "to_charge": -2, "G₀W₀'s_level_with_the_atoms_held_eV": 1.65, "r²SCAN+rVV10's_relaxation_energy_eV": 0.09, "change_in_a_larger_supercell_eV": -0.11}]}}}}, "HSE06": {"method": {"name": "HSE06 supercell at one k-point, with the atoms relaxed from where r²SCAN+rVV10 left them after a search in PBEsol, and corrected for its size, with r²SCAN+rVV10's changes of energy in a larger supercell of 114 atoms at four k-points", "program": "Our DFT code, after the semilocal runs in VASP 6.6.1, with our own scripts for the search, the relaxations and the size correction", "known_error": "As it's run here, against 33 measured levels of 4d and 5d metals on a site (21 in Si or Ge), this method was 0.12 eV off on average, or 10% of the gap (32% at worst), and mostly too high, where guessing mid-gap is 26% off. Any that it didn't find in the gap (6) count as at its edge. That passed our mark. The tests of the method as it's run here weren't blind: the calculation, and our rules for which values count, were refined after results on those cases had been seen, though nothing was fitted to them."}, "values": {"host_band_gap_eV": 1.59, "stable_charges": [1, 0, -1, -2], "transition_levels": [{"charges": "+1/0", "above_valence_band_eV": 0.13, "below_conduction_band_eV": 1.46}, {"charges": "0/-1", "above_valence_band_eV": 0.63, "below_conduction_band_eV": 0.96}, {"charges": "-1/-2", "above_valence_band_eV": 1.27, "below_conduction_band_eV": 0.32}], "capture_of_a_carrier": {"check_of_the_relaxation_energy": {"method": "r²SCAN+rVV10 in VASP, on its own structures, corrected for each cell's size", "in_the_first_supercell_at_one_k_point_eV": 0.11, "in_114_atoms_with_four_k_points_eV": 0.09}, "charge_before": 0, "captures": "electron", "zero_phonon_line_eV": 0.96, "relaxation_energy_eV": 0.14, "mean_phonon_energy_meV": 20, "huang_rhys_factor": 6.8, "classical_barrier_to_nonradiative_capture_eV": 1.24, "emission_peak_if_radiative_eV": 0.83, "emission_width_at_300_K_eV": 0.2}}}, "DD-RSH-CAM": {"method": {"name": "DD-RSH-CAM supercell at one k-point, with the atoms relaxed from where r²SCAN+rVV10 left them after a search in PBEsol, and corrected for its size, with r²SCAN+rVV10's changes of energy in a larger supercell of 114 atoms at four k-points", "program": "Our DFT code, after the semilocal runs in VASP 6.6.1, with our own scripts for the search, the relaxations and the size correction", "known_error": "As it's run here, against 31 measured levels of 4d and 5d metals on a site (21 in Si or Ge), this method was 0.17 eV off on average, or 13% of the gap (32% at worst), and mostly too high, where guessing mid-gap is 25% off. Any that it didn't find in the gap (6) count as at its edge. That passed our mark. It gave no value for 2 more. The tests of the method as it's run here weren't blind: the calculation, and our rules for which values count, were refined after results on those cases had been seen, though nothing was fitted to them."}, "values": {"host_band_gap_eV": 1.62, "stable_charges": [1, 0, -1, -2], "transition_levels": [{"charges": "+1/0", "above_valence_band_eV": 0.16, "below_conduction_band_eV": 1.46}, {"charges": "0/-1", "above_valence_band_eV": 0.67, "below_conduction_band_eV": 0.95}, {"charges": "-1/-2", "above_valence_band_eV": 1.29, "below_conduction_band_eV": 0.33}], "capture_of_a_carrier": {"check_of_the_relaxation_energy": {"method": "r²SCAN+rVV10 in VASP, on its own structures, corrected for each cell's size", "in_the_first_supercell_at_one_k_point_eV": 0.11, "in_114_atoms_with_four_k_points_eV": 0.09}, "charge_before": 0, "captures": "electron", "zero_phonon_line_eV": 0.95, "relaxation_energy_eV": 0.13, "mean_phonon_energy_meV": 20, "huang_rhys_factor": 6.2, "classical_barrier_to_nonradiative_capture_eV": 1.34, "emission_peak_if_radiative_eV": 0.82, "emission_width_at_300_K_eV": 0.19}}}}, "agreement": "The functionals r²SCAN+rVV10, HSE06 and DD-RSH-CAM agree that this defect can turn positive (a donor level) or negative (an acceptor level), and that it is stable at a charge of +1, 0, −1 and −2. A level counts here however deep it is, and needn't dope the crystal. Of the levels that can be compared, (+1/0) differs most: r²SCAN+rVV10, HSE06 and DD-RSH-CAM put it 16%, 8% and 10% of the way up their gaps, and differ by 8% of the gap. These results aren't independent: the hybrids start from r²SCAN+rVV10's structures and spins, or from each other's, and try no other charge, and r²SCAN+rVV10 takes HSE06's band edges.", "formation_energy_from_the_elements_in_mid_gap": {"about": "The guest comes from its element at 0 K, and any atom that it replaces returns to its own, so no compound limits their chemical potentials. The Fermi level is in the middle of HSE06's gap, and each method has its own lowest charge there. The elements have r²SCAN's structures and magnetic orders in each method, but for weak moments and moves worth under 0.05 eV, and any change that r²SCAN found in a larger supercell is added in each. Unless it's noted otherwise, the r²SCAN and rev-vdW-DF2 values are VASP's, shifted by our DFT code's difference from it on single points in r²SCAN. The HSE06 value comes from the same code and supercells as its levels, with no dispersion forces. The rev-vdW-DF2 value comes from single points in VASP on r²SCAN's structures and spins, at each charge within 0.5 eV of the lowest in r²SCAN. HSE06's and rev-vdW-DF2's formation energies haven't been checked against measurements. HSE06's value rests on elemental Rh and W, and a hybrid is poorly suited to a metal with partly filled d bands.", "r²SCAN+rVV10": {"program": "VASP, shifted towards our DFT code", "charge": -1, "energy_eV": 3.75}, "HSE06": {"program": "our DFT code", "charge": -1, "energy_eV": 3.51, "by_charge_with_fermi_level_at_valence_band_top_eV": {"+1": 3.55, "0": 3.68, "−1": 4.3, "−2": 5.57}}, "rev-vdW-DF2": {"program": "VASP, shifted towards our DFT code", "charge": -1, "energy_eV": 3.68}, "agreement": {"on_the_sign": "they agree", "spread_eV": 0.24, "spread_as_percent_of_the_mean_size": 7}}, "explaining_quantities": {"about": "These are for the first supercell, and the charges that came out stable, except those whose energy is only an estimate. Each functional relaxes from the last one's structure, and stops once it's predicted to gain under 8 meV more (16 in r²SCAN, after its first step), so distances may be a few hundredths of an Å off its own minimum, or still the last one's. One k-point can split bonds that should be equal, by as much as 6% for a soft centre in a narrow gap, and so a splitting of that size doesn't show a real distortion. A guest's move off its site may be false too. Orbitals are Kohn–Sham ones at the supercell's one k-point, which misses the band edges, and count from that functional's own valence-band top with no correction for the cell's charge, so they aren't transition levels. The nearest atoms needn't all be bonded.", "host_band_edges_on_r²SCAN+rVV10's_structure_with_the_mean_potentials_aligned": {"r²SCAN+rVV10": {"valence_band_top_eV": 0.0, "conduction_band_bottom_eV": 1.15}, "HSE06": {"valence_band_top_eV": -0.25, "conduction_band_bottom_eV": 1.33}}, "host_static_permittivity_in_r²SCAN_principal_values": [5.4, 13.3, 13.3], "r²SCAN+rVV10": {"moments_and_shares": "within VASP's atomic spheres", "nearest_atoms_of_the_replaced_atom_Å": {"S": [2.4, 2.4, 2.41, 2.41, 2.41, 2.41]}, "by_charge": {"+1": {"is_settled": false, "no_atom_moved_in_this_functional": true, "nearest_atoms_Å": {"S": [2.29, 2.3, 2.36, 2.4, 2.4], "W": [2.94]}, "guest_off_its_site_Å": 0.37, "largest_move_of_a_host_atom_Å": 0.38, "the_cell's_moment_μB": 0, "highest_filled_orbital": {"eV": -0.39, "percent_on_the_guest": 3}, "lowest_empty_orbital": {"eV": 0.02, "percent_on_the_guest": 19}}, "0": {"no_atom_moved_in_this_functional": true, "nearest_atoms_Å": {"S": [2.29, 2.3, 2.35, 2.37, 2.44], "W": [2.84]}, "guest_off_its_site_Å": 0.48, "largest_move_of_a_host_atom_Å": 0.31, "the_cell's_moment_μB": 1, "moment_on_the_guest_μB": 0.15, "highest_filled_orbital": {"eV": 0.0, "percent_on_the_guest": 17}, "lowest_empty_orbital": {"eV": 0.43, "percent_on_the_guest": 17}}, "-1": {"nearest_atoms_Å": {"S": [2.29, 2.31, 2.32, 2.36, 2.46], "W": [2.76]}, "guest_off_its_site_Å": 0.54, "largest_move_of_a_host_atom_Å": 0.32, "the_cell's_moment_μB": 0, "highest_filled_orbital": {"eV": 0.45, "percent_on_the_guest": 14}, "lowest_empty_orbital": {"eV": 1.14, "percent_on_the_guest": 17}}, "-2": {"nearest_atoms_Å": {"S": [2.29, 2.3, 2.33, 2.34, 2.51], "W": [2.74, 2.74]}, "guest_off_its_site_Å": 0.61, "largest_move_of_a_host_atom_Å": 0.28, "the_cell's_moment_μB": 1, "moment_on_the_guest_μB": 0.16, "highest_filled_orbital": {"eV": 1.04, "percent_on_the_guest": 16}, "lowest_empty_orbital": {"eV": 1.31, "percent_on_the_guest": 14}}}}, "HSE06": {"moments_and_shares": "Hirshfeld's and Voronoi's, in our DFT code", "nearest_atoms_of_the_replaced_atom_Å": {"S": [2.39, 2.39, 2.4, 2.4, 2.4, 2.4]}, "by_charge": {"+1": {"nearest_atoms_Å": {"S": [2.28, 2.29, 2.35, 2.39, 2.4], "W": [2.94]}, "guest_off_its_site_Å": 0.37, "largest_move_of_a_host_atom_Å": 0.38, "the_cell's_moment_μB": 0, "highest_filled_orbital": {"eV": -0.44, "percent_on_the_guest": 1}, "lowest_empty_orbital": {"eV": 0.34, "percent_on_the_guest": 14}}, "0": {"nearest_atoms_Å": {"S": [2.27, 2.3, 2.33, 2.37, 2.43], "W": [2.83]}, "guest_off_its_site_Å": 0.48, "largest_move_of_a_host_atom_Å": 0.31, "the_cell's_moment_μB": 1, "moment_on_the_guest_μB": 0.12, "highest_filled_orbital": {"eV": -0.16, "percent_on_the_guest": 10}, "lowest_empty_orbital": {"eV": 0.8, "percent_on_the_guest": 11}}, "-1": {"nearest_atoms_Å": {"S": [2.28, 2.3, 2.31, 2.35, 2.46], "W": [2.75]}, "guest_off_its_site_Å": 0.55, "largest_move_of_a_host_atom_Å": 0.33, "the_cell's_moment_μB": 0, "highest_filled_orbital": {"eV": 0.36, "percent_on_the_guest": 8}, "lowest_empty_orbital": {"eV": 1.58, "percent_on_the_guest": 13}}, "-2": {"nearest_atoms_Å": {"S": [2.28, 2.29, 2.32, 2.33, 2.52], "W": [2.73, 2.75]}, "guest_off_its_site_Å": 0.62, "largest_move_of_a_host_atom_Å": 0.28, "the_cell's_moment_μB": 1, "moment_on_the_guest_μB": 0.15, "highest_filled_orbital": {"eV": 1.05, "percent_on_the_guest": 11}, "lowest_empty_orbital": {"eV": 1.8, "percent_on_the_guest": 8}}}}, "DD-RSH-CAM": {"moments_and_shares": "Hirshfeld's and Voronoi's, in our DFT code", "nearest_atoms_of_the_replaced_atom_Å": {"S": [2.39, 2.39, 2.4, 2.4, 2.4, 2.4]}, "by_charge": {"+1": {"nearest_atoms_Å": {"S": [2.28, 2.29, 2.35, 2.4, 2.4], "W": [2.93]}, "guest_off_its_site_Å": 0.38, "largest_move_of_a_host_atom_Å": 0.38, "the_cell's_moment_μB": 0, "highest_filled_orbital": {"eV": -0.43, "percent_on_the_guest": 1}, "lowest_empty_orbital": {"eV": 0.41, "percent_on_the_guest": 13}}, "0": {"nearest_atoms_Å": {"S": [2.27, 2.29, 2.34, 2.37, 2.44], "W": [2.83]}, "guest_off_its_site_Å": 0.49, "largest_move_of_a_host_atom_Å": 0.31, "the_cell's_moment_μB": 1, "moment_on_the_guest_μB": 0.13, "highest_filled_orbital": {"eV": -0.13, "percent_on_the_guest": 9}, "lowest_empty_orbital": {"eV": 0.86, "percent_on_the_guest": 11}}, "-1": {"nearest_atoms_Å": {"S": [2.28, 2.3, 2.3, 2.35, 2.46], "W": [2.75]}, "guest_off_its_site_Å": 0.55, "largest_move_of_a_host_atom_Å": 0.33, "the_cell's_moment_μB": 0, "highest_filled_orbital": {"eV": 0.38, "percent_on_the_guest": 8}, "lowest_empty_orbital": {"eV": 1.6, "percent_on_the_guest": 12}}, "-2": {"nearest_atoms_Å": {"S": [2.28, 2.29, 2.32, 2.33, 2.52], "W": [2.73, 2.75]}, "guest_off_its_site_Å": 0.61, "largest_move_of_a_host_atom_Å": 0.27, "the_cell's_moment_μB": 1, "moment_on_the_guest_μB": 0.16, "highest_filled_orbital": {"eV": 1.03, "percent_on_the_guest": 10}, "lowest_empty_orbital": {"eV": 1.82, "percent_on_the_guest": 8}}}}}, "structure": {"host": {"relaxed_in": "r²SCAN+rVV10", "relaxed_by": "our DFT code", "cell": {"a": 3.17, "c": 12.494}, "sites": [["W", "2c", "1/3", "2/3", 0.25], ["S", "4f", "1/3", "2/3", 0.6249]], "starting_structure": "a measured one from the Crystallography Open Database"}, "defect_in_r²SCAN+rVV10": {"supercell_vectors_Å": [[9.511, 0.0, 0.0], [4.756, 8.237, 0.0], [0.0, 0.0, 12.494]], "the_16_nearest_atoms_from_the_guest_by_charge_Å": {"+1, not settled": [["S", -1.67, -0.68, -1.41], ["S", 1.69, -0.71, -1.4], ["S", -1.52, -0.58, 1.7], ["S", -0.01, 2.09, -1.18], ["S", 1.56, -0.61, 1.72], ["W", -1.6, -2.46, 0.2], ["W", 1.61, -2.48, 0.2], ["S", -0.01, 2.42, 2.02], ["W", -3.17, 0.27, 0.24], ["W", 3.17, 0.26, 0.24], ["W", 1.54, 3.05, 0.34], ["W", -1.57, 3.07, 0.35], ["S", 0.01, -3.42, -1.33], ["S", 0.01, -3.36, 1.77], ["S", 3.13, 2.12, -1.27], ["S", -3.12, 2.13, -1.27]], "0": [["S", 1.65, -0.64, -1.45], ["S", -1.76, -0.53, -1.39], ["S", 1.5, -0.54, 1.72], ["S", -1.63, -0.42, 1.68], ["S", -0.13, 2.15, -1.14], ["W", 1.54, -2.38, 0.19], ["W", -1.71, -2.32, 0.2], ["W", 3.06, 0.36, 0.22], ["S", -0.13, 2.48, 1.98], ["W", -3.31, 0.43, 0.23], ["W", 1.42, 3.17, 0.32], ["S", -0.11, -3.28, -1.34], ["W", -1.72, 3.18, 0.33], ["S", -0.1, -3.23, 1.75], ["S", 3.0, 2.24, -1.28], ["S", 3.03, 2.21, 1.8]], "-1": [["S", 1.62, -0.6, -1.5], ["S", -1.81, -0.42, -1.38], ["S", 1.46, -0.51, 1.72], ["S", -1.67, -0.29, 1.65], ["S", -0.23, 2.17, -1.13], ["W", 1.5, -2.31, 0.16], ["W", -1.79, -2.23, 0.2], ["W", 2.99, 0.4, 0.19], ["S", -0.23, 2.51, 1.97], ["W", -3.41, 0.55, 0.22], ["S", -0.2, -3.2, -1.35], ["W", 1.32, 3.24, 0.31], ["S", -0.18, -3.14, 1.74], ["W", -1.85, 3.22, 0.32], ["S", 2.9, 2.3, -1.3], ["S", 2.93, 2.26, 1.78]], "-2": [["S", -1.75, -0.37, -1.43], ["S", 1.73, -0.43, -1.46], ["S", -1.62, -0.26, 1.65], ["S", 1.59, -0.33, 1.69], ["S", -0.04, 2.24, -1.13], ["W", 1.64, -2.18, 0.17], ["W", -1.69, -2.16, 0.17], ["S", -0.05, 2.56, 1.94], ["W", 3.22, 0.57, 0.19], ["W", -3.3, 0.61, 0.19], ["S", -0.03, -3.08, -1.36], ["S", -0.03, -3.03, 1.73], ["W", 1.53, 3.34, 0.29], ["W", -1.65, 3.33, 0.3], ["S", 3.11, 2.42, -1.32], ["S", -3.2, 2.45, -1.33]]}}}, "notes": {"on all the methods": ["Charges from +3 to −3 were calculated, in a supercell of 54 atoms whose images lie 9.5 Å apart. There, at one mean-value k-point, away from Γ, VASP relaxed 118 defect structures with PBEsol, and then, with r²SCAN+rVV10, the best at each charge that the defect held. A relaxation stops, often at its first step in the second functional, once it is predicted to gain under 4 meV more in the first or 8 meV in the second (16 after its first step), and that gain is counted. One that runs out of steps may have up to 50 meV left. The size correction (after Kumagai and Oba) uses a static permittivity of 5.4 to 13.3 by axis. That correction takes the crystal as uniform, and served for the search's comparisons of sites, structures and spins in PBEsol and r²SCAN+rVV10, and for relaxation energies. For the formation energies and levels it was then replaced, in each functional and supercell, by a like correction for a Gaussian charge in a stack of dielectric slabs, one for each layer, with 0.8 Å of vacuum between them and the same overall permittivities. That includes a dipole across the nearest gap between layers, whose size was matched to the far atoms' potentials. None of the tests against measurements used the slabs. Of the structures in PBEsol, 64 began from random distortions, at charges of +2, +1, 0, −1, −2 and −3. Where PBEsol left other forms near the best there, the lowest few were relaxed in r²SCAN+rVV10 too. Last, six in PBEsol began from the best structure of a nearby charge. That stage, with its finds carried to nearby charges, lowered the first supercell's own state by 0.14 eV at +2 and 0.09 eV at −1. Since the first supercell's size can decide between close structures, five more of them, at charges of +1, 0, −1 and −2, were relaxed in r²SCAN+rVV10 in a larger one too. For the charge +1 such a structure lies 0.10 eV (7% of HSE06's gap) below the earlier choice there, and about level with it in the first supercell. It takes that one's place in both cells. A structure that was replaced didn't go on to the hybrids, in which it could be the lower.", "Only the nearest neighbours are listed, so longer bonds may be left out.", "Every value leaves out spin–orbit coupling, which in r²SCAN+rVV10 narrows the host's gap by 0.05 eV (4%).", "The host was relaxed with its symmetry kept. On a coarser k-mesh that both codes took, VASP's gap with the supercell's PAW files differs from our DFT code's in HSE06 by +0.033 eV (+2.1%), and in DD-RSH-CAM by +0.042 eV (+2.6%). The conduction-band bottom is set by our DFT code's gap, so depths below it from VASP's cells would change by as much against VASP's own.", "DD-RSH-CAM's share of exact exchange comes from the electronic permittivity in r²SCAN, and wasn't made self-consistent. Fitted to the screening in the random-phase approximation on r²SCAN's bands, its inverse range is 1.40 Å⁻¹.", "The search can still miss a lower structure. In 91 settled defects of a random sample, twelve further random starting structures at each charge that they held lowered the least energy at some Fermi level by over 0.1 eV in 11, in r²SCAN's first supercell. The median of those falls was 0.4 eV (17% of the gap), and the largest 1.9 eV. Counting unstable charges too, 27 of 424 states fell by over 0.1 eV. This record's values include no such further random structures.", "At a charge of +2 and −1, the stage with random starts replaced the search's earlier state, for a gain of under 0.5 eV. That earlier state may not have gone on to any larger supercell or hybrid, where it could be the lower. ", "To scale any error here, 0.1 eV is 6.3% of this crystal's gap in HSE06. The tests and other runs of ours that the methods' notes cite mostly used earlier builds of the programs."], "on r²SCAN+rVV10": ["Aligned by the mean electrostatic potential, HSE06's valence-band top lies 0.25 eV below r²SCAN+rVV10's, and its conduction-band bottom 0.19 eV above r²SCAN+rVV10's, whose gap is 1.15 eV with the supercell's settings. Unless it is said below, a deep level stays put while those edges move, so its depth changes by that edge's shift.", "With r²SCAN+rVV10, VASP also relaxed the states that are stable or nearly so in a larger supercell, of 114 atoms whose images lie 13.8 Å apart, and corrected them likewise. That changed their energies by +0.15 eV at +2, +0.18 eV at +1, +0.16 eV at 0, +0.17 eV at −1, +0.06 eV at −2 and −0.03 eV at −3. In that cell they and the perfect crystal were last relaxed with four k-points in place of one, which by itself changed their energies by up to 0.08 eV. The results include those changes, while the structures and the relaxation that follows a capture are the first cell's. Any other charge takes the change of the nearest one that was repeated, or of that one's earlier structure where the larger cell chose another. Counting from the valence-band top, and with the structures that the larger cell chose, the first cell alone gave (+1/0) at 0.28 eV; (0/−1) at 0.74 eV; (−1/−2) at 1.48 eV. A still larger cell might move (−1/−2) and the formation energy by up to as much again, either way.", "Where one more hole or electron leaves the structure and the other spins much as they were, the number of such carriers that are taken to move with their band edge grows by at most one, and beyond the stable charges it doesn't fall. ", "At a charge of −1, it has 5 S at 2.29 to 2.46 Å and 1 W at 2.76 Å, where W had 6 S at 2.41 Å (of which 1 S is now 3.20 Å away), and lies 0.5 Å off the site. At a charge of −2, with one unpaired electron and 70% of the atoms' spin on three W and one Rh, it has 5 S at 2.29 to 2.51 Å and 2 W at 2.74 Å, where W had 6 S at 2.41 Å (of which 1 S is now 3.21 Å away), and lies 0.6 Å off the site. At a charge of 0, with one unpaired electron and 70% of the atoms' spin on two W and one Rh, it has 5 S at 2.29 to 2.44 Å, where W had 6 S at 2.41 Å (of which 1 S is now 3.18 Å away), and lies 0.5 Å off the site. At a charge of +1, it has 5 S at 2.29 to 2.40 Å, where W had 6 S at 2.41 Å (of which 1 S is now 3.15 Å away), and lies 0.4 Å off the site.", "At a charge of 0 the defect can capture an electron from the conduction-band bottom, which frees 0.82 eV. The atoms then move, by 2.2 amu^½ Å in mass-weighted distance, and give 0.11 eV to phonons, so the emission peaks at 0.71 eV. By the forces that set off that motion, the phonons' mean energy is 22 meV, and so the Huang–Rhys factor is 5.3. That makes the band 0.12 eV wide at half its height in the cold, and 0.19 eV at 300 K. The two states' parabolas cross 1.1 eV up, which is the classical barrier to capture without light. Any error in HSE06's gap passes into these energies. Stiff modes rule the phonons' mean energy, so the Huang–Rhys factor is a lower bound. This isn't the light of a transition within Rh's own d or f shells, which wasn't calculated. In our tests of an earlier version of this method in GaN, emission peaks were 0.15 to 0.9 eV too low, or 4 to 26% of its gap.", "Each layer's mean position in its plane was held, since in a supercell one defect can make whole layers slide, as it couldn't in a large crystal. Where Rh has a partly filled d or f shell, its levels are less sure, since r²SCAN misplaces such a shell. The spin isn't settled, since in the first supercell, with two unpaired electrons the charge of +1 lies only about 0.04 eV higher than with none. That near the conduction-band bottom, and at so high a charge, (−1/−2) may not lie in the gap at all, given the error of the correction for the cell's size. No sure result came of the search for a distortion that traps a hole at a charge of −3, so a lower state at a charge of −2 may have been missed.", "With the Fermi level at the valence-band top, the formation energy is 3.58 eV at a charge of +3. By these runs that charge is never stable, and in a larger cell the defect may not keep it.", "The chemical potentials rest on energies at 0 K in r²SCAN+rVV10, by our DFT code, of the elements, the host and any competing phases, each relaxed within its symmetry and searched for lower magnetic states in small cells. Those phases were picked from lists of known and predicted crystals by earlier calculations and learned potentials' estimates, so one may have been missed. Unmeasured cells that seem to be only the host with a little of the guest weren't counted.", "The formation energy depends only on the difference between the two chemical potentials, and other pairs may give the same."], "on HSE06": ["Our DFT code then relaxed the perfect cell and ten of the defect's structures in HSE06, on the same lattice but without dispersion forces. The perfect cell's atoms moved by up to 0.01 Å, which gained 0.04 eV, and the defect's structures were given the same moves beforehand. The valence-band top and the gap of 1.59 eV are HSE06's by our DFT code for the crystal's own cell, whose atoms were relaxed likewise, but on a k-mesh and with its symmetry kept. That widened the gap by 0.01 eV.", "At each structure's end our DFT code searched for a lower electronic state, with the net spin free. The atoms were held in that search, so it can miss a state that is lower only once they have moved. At a charge of +3 it found a state 0.13 eV lower, with a net moment of 0.0 μB, which isn't counted, since a carrier is in a band or a wide orbital there, which gains too much by exchange with itself in so small a cell.", "With r²SCAN+rVV10, VASP also relaxed the states that are stable or nearly so in a larger supercell, of 114 atoms whose images lie 13.8 Å apart, and corrected them likewise. That changed their energies by +0.15 eV at +2, +0.18 eV at +1, +0.16 eV at 0, +0.17 eV at −1, +0.06 eV at −2 and −0.03 eV at −3. In that cell they and the perfect crystal were last relaxed with four k-points in place of one, which by itself changed their energies by up to 0.08 eV. HSE06 wasn't run in that cell, and its energies at those charges are given the same changes. A still larger cell might move a level by up to as much again, either way. Any other charge takes the change of the nearest one that was repeated, or of that one's earlier structure where the larger cell chose another.", "As the Fermi level rises through the gap, the defect's charge goes from +1 to 0, then −1, then −2. (+1/0) lies 0.13 eV above the valence-band top and 1.46 eV below the conduction-band bottom. (0/−1) lies 0.63 eV above the valence-band top and 0.96 eV below the conduction-band bottom. (−1/−2) lies 1.27 eV above the valence-band top and 0.32 eV below the conduction-band bottom.", "Counting from the valence-band top, the study from r²SCAN+rVV10's energies, in HSE06's gap of 1.58 eV on r²SCAN's structure, has (+1/0) at 0.26 eV; (0/−1) at 0.76 eV; (−1/−2) at 1.37 eV.", "At a charge of −1, it has 5 S at 2.28 to 2.46 Å and 1 W at 2.75 Å, where W had 6 S at 2.40 Å (of which 1 S is now 3.19 Å away), and lies 0.6 Å off the site. At a charge of 0, with one unpaired electron and 54% of the atoms' spin on two W, it has 5 S at 2.27 to 2.43 Å, where W had 6 S at 2.40 Å (of which 1 S is now 3.18 Å away), and lies 0.5 Å off the site. At a charge of −2, with one unpaired electron and 57% of the atoms' spin on two W and one Rh, it has 5 S at 2.28 to 2.52 Å and 2 W at 2.74 Å, where W had 6 S at 2.40 Å (of which 1 S is now 3.21 Å away), and lies 0.6 Å off the site. At a charge of +1, it has 5 S at 2.28 to 2.40 Å, where W had 6 S at 2.40 Å (of which 1 S is now 3.15 Å away), and lies 0.4 Å off the site.", "The defect's own relaxation in HSE06 gained 0.00 eV at +3, 0.01 eV at +2, 0.01 eV at +1, 0.01 eV at 0, 0.01 eV at −1, 0.02 eV at −2 and 0.02 eV at −3.", "At a charge of 0 the defect can capture an electron from the conduction-band bottom, which frees 0.96 eV. The atoms then move, by 2.3 amu^½ Å in mass-weighted distance, and give 0.14 eV to phonons, so the emission peaks at 0.83 eV. By the forces that set off that motion, the phonons' mean energy is 20 meV, and so the Huang–Rhys factor is 6.8. That makes the band 0.12 eV wide at half its height in the cold, and 0.20 eV at 300 K. The two states' parabolas cross 1.2 eV up, which is the classical barrier to capture without light. Any error in HSE06's gap passes into these energies. Stiff modes rule the phonons' mean energy, so the Huang–Rhys factor is a lower bound. This isn't the light of a transition within Rh's own d or f shells, which wasn't calculated. This hybrid's light, as it's calculated here, wasn't checked against measurement.", "Each layer's mean position in its plane was held, since in a supercell one defect can make whole layers slide, as it couldn't in a large crystal. Where Rh has a partly filled d or f shell, its levels are less sure, since its starting structures and spins come from semilocal functionals, and a hybrid too can misplace such a shell. No sure result came of the search for a distortion that traps a hole at a charge of −3, so a lower state at a charge of −2 may have been missed."], "on DD-RSH-CAM": ["Our DFT code then relaxed the perfect cell and ten of the defect's structures in DD-RSH-CAM, on the same lattice but without dispersion forces. The perfect cell's atoms moved by up to 0.01 Å, which gained 0.03 eV, and the defect's structures were given the same moves beforehand. The valence-band top and the gap of 1.62 eV are DD-RSH-CAM's by our DFT code for the crystal's own cell, whose atoms were relaxed likewise, but on a k-mesh and with its symmetry kept. That widened the gap by 0.01 eV. DD-RSH-CAM's share of exact exchange falls from 100% at short range to 9% at long range, which is the inverse of the crystal's electronic permittivity, and is half way between at 0.3 Å. Where a band edge is made of d levels whose shell isn't full, DD-RSH-CAM's gap can be far too wide: by 1 to 3 eV in the monoxides from MnO to NiO (Liu et al., 2020, J. Phys.: Condens. Matter 32, 015502). In our tests it is 0.7 eV too wide in TiO₂, whose shell is empty, and in LiCoO₂, whose cobalt has no moment, it is 6.5 eV where HSE06 gives 4.2.", "At each structure's end our DFT code searched for a lower electronic state, with the net spin free. The atoms were held in that search, so it can miss a state that is lower only once they have moved. At a charge of +3 it found a state 0.09 eV lower, with a net moment of 0.0 μB, which isn't counted, since a carrier is in a band or a wide orbital there, which gains too much by exchange with itself in so small a cell.", "With r²SCAN+rVV10, VASP also relaxed the states that are stable or nearly so in a larger supercell, of 114 atoms whose images lie 13.8 Å apart, and corrected them likewise. That changed their energies by +0.15 eV at +2, +0.18 eV at +1, +0.16 eV at 0, +0.17 eV at −1, +0.06 eV at −2 and −0.03 eV at −3. In that cell they and the perfect crystal were last relaxed with four k-points in place of one, which by itself changed their energies by up to 0.08 eV. DD-RSH-CAM wasn't run in that cell, and its energies at those charges are given the same changes. A still larger cell might move a level by up to as much again, either way. Any other charge takes the change of the nearest one that was repeated, or of that one's earlier structure where the larger cell chose another.", "As the Fermi level rises through the gap, the defect's charge goes from +1 to 0, then −1, then −2. (+1/0) lies 0.16 eV above the valence-band top and 1.46 eV below the conduction-band bottom. (0/−1) lies 0.67 eV above the valence-band top and 0.95 eV below the conduction-band bottom. (−1/−2) lies 1.29 eV above the valence-band top and 0.33 eV below the conduction-band bottom.", "Counting from the valence-band top, the study from r²SCAN+rVV10's energies, in HSE06's gap of 1.6 eV, has (+1/0) at 0.26 eV; (0/−1) at 0.76 eV; (−1/−2) at 1.37 eV. That puts (+1/0) 1.32 eV, (0/−1) 0.82 eV and (−1/−2) 0.21 eV below HSE06's conduction-band bottom.", "At a charge of −1, it has 5 S at 2.28 to 2.46 Å and 1 W at 2.75 Å, where W had 6 S at 2.40 Å (of which 1 S is now 3.19 Å away), and lies 0.6 Å off the site. At a charge of 0, with one unpaired electron and 66% of the atoms' spin on two W and one Rh, it has 5 S at 2.27 to 2.44 Å, where W had 6 S at 2.40 Å (of which 1 S is now 3.18 Å away), and lies 0.5 Å off the site. At a charge of −2, with one unpaired electron and 57% of the atoms' spin on two W and one Rh, it has 5 S at 2.28 to 2.52 Å and 2 W at 2.74 Å, where W had 6 S at 2.40 Å (of which 1 S is now 3.21 Å away), and lies 0.6 Å off the site. At a charge of +1, it has 5 S at 2.28 to 2.40 Å, where W had 6 S at 2.40 Å (of which 1 S is now 3.16 Å away), and lies 0.4 Å off the site.", "The defect's own relaxation in DD-RSH-CAM gained 0.01 eV at +3, 0.01 eV at +2, 0.01 eV at +1, 0.01 eV at 0, 0.01 eV at −1, 0.02 eV at −2 and 0.01 eV at −3.", "At a charge of 0 the defect can capture an electron from the conduction-band bottom, which frees 0.95 eV. The atoms then move, by 2.2 amu^½ Å in mass-weighted distance, and give 0.13 eV to phonons, so the emission peaks at 0.82 eV. By the forces that set off that motion, the phonons' mean energy is 20 meV, and so the Huang–Rhys factor is 6.2. That makes the band 0.12 eV wide at half its height in the cold, and 0.19 eV at 300 K. The two states' parabolas cross 1.3 eV up, which is the classical barrier to capture without light. Any error in DD-RSH-CAM's gap passes into these energies. Stiff modes rule the phonons' mean energy, so the Huang–Rhys factor is a lower bound. This isn't the light of a transition within Rh's own d or f shells, which wasn't calculated. This hybrid's light, as it's calculated here, wasn't checked against measurement.", "Each layer's mean position in its plane was held, since in a supercell one defect can make whole layers slide, as it couldn't in a large crystal. Where Rh has a partly filled d or f shell, its levels are less sure, since its starting structures and spins come from semilocal functionals, and a hybrid too can misplace such a shell. No sure result came of the search for a distortion that traps a hole at a charge of −3, so a lower state at a charge of −2 may have been missed."]}, "run_times": ["HSE06 single point, with a search for lower states, in our DFT code, 2 runs (54 atoms): 9 to 12 s each on one H200.", "HSE06 relaxation, with a search for lower states, in our DFT code, 9 runs (54 atoms): 12 to 27 s each on one H200.", "HSE06 band edges of the host in our DFT code, 2 runs (6 atoms): 8 to 13 s each on 16 vCPUs (Intel Xeon).", "HSE06 relaxation of the host's own cell in our DFT code (6 atoms): 15 s on 8 vCPUs (AMD EPYC).", "HSE06 relaxation, with a search for lower states, in our DFT code, 2 runs (54 atoms): 241 to 859 s each on 8 vCPUs (AMD EPYC, Intel Xeon).", "DD-RSH-CAM single point, with a search for lower states, in our DFT code, 2 runs (54 atoms): 11 to 34 s each on one H200.", "DD-RSH-CAM relaxation, with a search for lower states, in our DFT code, 9 runs (54 atoms): 12 to 40 s each on one H200.", "DD-RSH-CAM band edges of the host in our DFT code, 2 runs (6 atoms): 8 to 11 s each on 16 vCPUs (Intel Xeon).", "DD-RSH-CAM relaxation of the host's own cell in our DFT code (6 atoms): 13 s on 8 vCPUs (AMD EPYC).", "DD-RSH-CAM relaxation, with a search for lower states, in our DFT code, 2 runs (54 atoms): 334 to 966 s each on 8 vCPUs (AMD EPYC).", "HSE06 single point of a reference in our DFT code, 2 runs (1 atoms): 16 to 29 s each on 8 vCPUs (AMD EPYC, Intel Xeon).", "r²SCAN+rVV10 single point, with a search for lower states, in our DFT code, 5 runs (54 atoms): 56 to 156 s each on 8 vCPUs (AMD EPYC, Intel Xeon).", "r²SCAN+rVV10 single point of a reference in our DFT code, 2 runs (1 atoms): 3 s each on 8 vCPUs (AMD EPYC).", "G₀W₀ of the host in our DFT code (6 atoms): 11 s on 16 vCPUs (Intel Xeon).", "G₀W₀ of a doped supercell in our DFT code, 2 runs (54 atoms): 84 to 94 s each on 16 vCPUs (Intel Xeon)."]}